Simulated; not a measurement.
{"material": "amorphous SiO₂/largely crystalline HfO₂ with an oxide layer of 75% Na and 25% In", "family": "dipole layers between amorphous silica and largely crystalline hafnia", "design": {"dopant": "In", "codopant": "Na", "share": 75}, "added_cations_1e14_per_cm2": {"In": 1.81, "Na": 5.44}, "method": "Learned potentials made this structure. NEP89 quenched the two films, and PET-MAD relaxed them, and then, with every mass set to 25 u, melted the middle of the stack at 5000 K, held it at 3200 K for 4.5 ps, cooled it to 1400 K in 9 ps and then to 100 K, and relaxed it. r²SCAN at 500 eV (PAW, Γ point, dipole correction) then relaxed it for up to 12 steps, towards 0.12 eV/Å. Atoms tagged 0 stayed where the potentials put them, and those tagged 2 moved as one body. The undoped stacks' and crystalline oxides' values were calculated beforehand in the DFT code, with the same PAW files. A threshold shift is the vacuum step of a blank, which is the same stack with a layer of HfO₂, less this stack's.", "check_against_measurements": "This method missed its check: for six elements, differences between mean shifts were 0.32 V off, where 0.25 was allowed and predicting no change gives 0.44. That supports a large change's direction, and not its size. The other quantities are unchecked. No measured shift was compared for In. No measured shift was compared for Na.", "limits": "There is no silicon channel, gate metal or fixed charge, and the layer was put at the interface by hand. The potentials have no explicit long-range electrostatics. PET-MAD's energies favour large dipoles more than r²SCAN's do, so it probably exaggerates differences between layers. The slab's free faces can set its gap. The melt's height is fixed by an assumed volume for each oxide, which the added thickness mostly repeats.", "note": "This is one small glass. Its step scatters from glass to glass by 0.6 to 1.2 V, depending on the layer, so only the mean of many is a prediction. A state's shares are as the DFT code divides it among the atoms, and another division would give other shares.", "zero_of_the_shifts": "The blank only adds HfO₂ to HfO₂, which should shift nothing, yet its vacuum step lies 0.26 ± 0.05 V from that of the stack with no layer, for an unknown cause. So the zero of these shifts is unsure by about that much, and those from the blank were mostly more negative than the measured ones.", "threshold_shift_of_all_cells_V": {"mean": -1.382, "standard_error": 0.087, "cells": 126, "mean_from_the_stack_with_no_layer": -1.115}, "r2SCAN": {"vacuum_step_hafnia_less_silica_eV": -0.883, "slab_gap_eV": 3.193, "highest_filled_state_shares": {"Si": 0.05, "O": 0.94, "Hf": 0.0, "Na": 0.01, "In": 0.0}, "lowest_empty_state_shares": {"Si": 0.02, "O": 0.48, "Hf": 0.05, "Na": 0.07, "In": 0.38}, "threshold_shift_V": -0.512, "largest_force_left_eV_per_angstrom": 0.567, "dopants": {"In": {"effective_coordination_number": 3.96, "oxygen_bond_angstrom": 2.065, "share_of_its_oxygens_on_Si": 0.43, "share_of_its_oxygens_on_Hf": 0.43}, "Na": {"effective_coordination_number": 3.69, "oxygen_bond_angstrom": 2.311, "share_of_its_oxygens_on_Si": 0.78, "share_of_its_oxygens_on_Hf": 0.22}}, "Si_O_Si_bridges": 43, "oxygens_on_one_Si": 10, "O_O_bonds": 0}, "structure_from_the_learned_potentials": {"cell_angstrom": [10.5, 10.5, 28.0], "elements": "Si O O Si O O O O O O O O O O Si O O O O Si O Si O Si O O O Si O O Si O Si Si O O O O O Si O O Si Si Si Si Si O O O O O O Si Si O O O Si Si Si Si O O O O O O Si Si O O O O Hf O O Hf Hf O O Hf O O O O O Hf Hf O O Hf Hf O O Hf O O O O O Hf O O O Hf Hf Hf O O Hf O O O Hf O O O O O O O O Hf O Hf Hf Hf Hf O O O O O O O O Hf Hf Hf Hf O O O O Na O Na Na O O In Na O Na In O Na", "tags": "10011111001101001000000010101101100110010001010000011001001111001111100122122122222111111222112121112121222112121222112211221121211122121222111111111111111111", "positions_angstrom": [[6.132, 5.605, 9.633], [6.033, 1.217, 6.172], [3.886, 8.082, 8.488], [1.736, 6.876, 13.877], [9.328, 0.499, 12.116], [9.663, 7.572, 10.873], [10.267, 0.481, 9.611], [7.505, 6.568, 9.66], [4.447, 2.524, 7.898], [1.002, 2.716, 5.135], [1.299, 1.445, 11.714], [7.658, 2.549, 11.664], [8.086, 0.843, 7.857], [1.578, 7.811, 9.69], [3.244, 1.565, 8.428], [6.092, 9.52, 7.704], [3.597, 2.751, 12.501], [9.304, 9.105, 7.906], [6.905, 5.936, 5.9], [1.547, 9.244, 5.738], [5.449, 5.414, 8.15], [9.769, 4.477, 8.367], [0.288, 3.91, 7.267], [2.596, 6.413, 5.862], [6.416, 0.152, 12.142], [10.462, 9.365, 5.459], [8.001, 9.912, 10.194], [6.982, 0.121, 6.874], [2.106, 8.425, 14.216], [5.104, 6.063, 10.763], [2.14, 1.703, 5.75], [9.074, 3.37, 9.351], [2.081, 9.229, 15.623], [4.805, 9.402, 8.675], [7.857, 9.764, 5.806], [6.682, 4.098, 9.911], [1.191, 6.949, 12.304], [8.753, 5.523, 7.677], [1.642, 5.239, 5.264], [2.94, 1.652, 11.6], [5.622, 3.816, 5.999], [9.032, 7.354, 5.843], [8.516, 5.862, 6.113], [7.969, 10.052, 11.865], [4.952, 2.414, 6.347], [0.177, 0.412, 11.203], [9.152, 8.893, 6.271], [4.192, 6.049, 5.842], [2.104, 0.169, 5.198], [2.278, 7.878, 5.156], [9.487, 4.816, 5.252], [3.078, 1.942, 9.967], [0.803, 9.441, 11.562], [5.515, 5.344, 6.515], [2.284, 7.912, 8.239], [5.255, 9.482, 10.205], [2.138, 6.531, 7.416], [2.01, 1.713, 7.386], [8.924, 10.344, 8.92], [0.757, 7.902, 11.073], [9.003, 6.248, 10.244], [8.082, 3.677, 10.686], [3.814, 0.082, 8.266], [1.738, 9.137, 7.342], [10.29, 5.604, 9.442], [6.191, 1.331, 17.194], [3.103, 5.986, 13.826], [3.734, 0.226, 11.88], [5.035, 9.763, 11.799], [0.465, 4.179, 5.677], [3.65, 2.209, 5.4], [4.114, 8.359, 17.618], [7.299, 10.149, 22.799], [2.051, 3.138, 22.816], [7.748, 8.298, 18.551], [2.051, 10.142, 22.804], [4.494, 6.635, 22.865], [2.484, 8.379, 18.823], [5.924, 3.138, 21.325], [9.738, 3.142, 22.862], [7.298, 3.145, 22.792], [0.678, 10.143, 21.332], [9.74, 6.645, 22.856], [3.778, 4.999, 17.173], [6.586, 6.071, 13.955], [9.389, 8.452, 17.048], [3.478, 3.251, 19.003], [4.973, 3.17, 17.394], [7.661, 4.858, 18.758], [2.051, 6.645, 22.815], [4.495, 3.133, 22.86], [0.68, 3.144, 21.341], [2.341, 4.91, 18.726], [8.752, 3.165, 18.991], [10.064, 4.893, 21.047], [4.746, 10.332, 17.456], [2.087, 8.39, 20.853], [3.411, 10.295, 18.973], [6.163, 10.1, 19.115], [5.47, 3.313, 15.361], [7.335, 8.392, 20.848], [0.038, 6.722, 17.077], [10.062, 8.394, 21.041], [0.987, 6.775, 18.989], [2.09, 4.895, 20.86], [8.593, 8.393, 22.43], [3.343, 1.385, 22.438], [7.519, 1.302, 18.685], [3.524, 6.569, 19.195], [7.337, 4.9, 20.843], [2.346, 1.562, 18.753], [4.494, 10.135, 22.863], [8.855, 6.453, 18.455], [9.74, 10.143, 22.855], [8.59, 1.393, 22.427], [7.334, 1.394, 20.841], [0.924, 10.048, 19.068], [6.339, 6.634, 19.258], [10.063, 1.396, 21.043], [4.807, 1.386, 21.041], [0.723, 10.111, 15.634], [6.31, 5.026, 17.271], [4.812, 4.889, 21.05], [3.343, 8.385, 22.438], [6.202, 3.143, 19.11], [4.999, 6.611, 17.755], [8.59, 4.893, 22.43], [10.221, 10.348, 17.435], [5.925, 10.139, 21.33], [0.926, 3.22, 19.244], [3.704, 1.608, 17.194], [8.966, 1.424, 17.124], [2.087, 1.398, 20.853], [4.811, 8.387, 21.047], [0.887, 4.818, 17.233], [7.3, 6.644, 22.809], [0.959, 1.612, 17.307], [0.681, 6.644, 21.338], [5.93, 6.639, 21.335], [3.346, 4.886, 22.443], [10.138, 3.147, 17.544], [8.678, 10.101, 18.855], [3.489, 9.94, 15.827], [1.648, 8.146, 16.892], [8.786, 4.433, 16.534], [8.77, 6.654, 13.147], [4.981, 8.494, 12.754], [3.287, 3.783, 14.484], [10.191, 9.555, 13.791], [0.52, 6.5, 14.921], [8.157, 8.851, 12.892], [7.055, 4.622, 15.331], [5.8, 2.248, 13.217], [8.689, 5.078, 11.376], [6.613, 8.425, 14.58], [4.874, 6.423, 12.757], [6.516, 8.072, 17.025], [6.03, 1.873, 10.057]]}, "structure_after_r2SCAN": {"cell_angstrom": [10.5, 10.5, 28.0], "elements": "Si O O Si O O O O O O O O O O Si O O O O Si O Si O Si O O O Si O O Si O Si Si O O O O O Si O O Si Si Si Si Si O O O O O O Si Si O O O Si Si Si Si O O O O O O Si Si O O O O Hf O O Hf Hf O O Hf O O O O O Hf Hf O O Hf Hf O O Hf O O O O O Hf O O O Hf Hf Hf O O Hf O O O Hf O O O O O O O O Hf O Hf Hf Hf Hf O O O O O O O O Hf Hf Hf Hf O O O O Na O Na Na O O In Na O Na In O Na", "tags": "10011111001101001000000010101101100110010001010000011001001111001111100122122122222111111222112121112121222112121222112211221121211122121222111111111111111111", "positions_angstrom": [[6.222, 5.69, 9.558], [6.033, 1.217, 6.172], [3.886, 8.082, 8.488], [1.923, 7.092, 13.618], [9.246, 0.723, 12.0], [9.653, 7.683, 10.792], [10.276, 0.529, 9.562], [7.52, 6.72, 9.586], [4.447, 2.524, 7.898], [1.002, 2.716, 5.135], [1.28, 1.517, 11.7], [7.568, 2.898, 11.887], [8.086, 0.843, 7.857], [1.55, 7.931, 9.646], [3.244, 1.565, 8.428], [6.092, 9.52, 7.704], [3.677, 2.713, 12.374], [9.304, 9.105, 7.906], [6.905, 5.936, 5.9], [1.547, 9.244, 5.738], [5.449, 5.414, 8.15], [9.769, 4.477, 8.367], [0.288, 3.91, 7.267], [2.596, 6.413, 5.862], [6.399, 0.261, 12.058], [10.462, 9.365, 5.459], [8.015, 9.929, 10.146], [6.982, 0.121, 6.874], [2.441, 8.615, 13.829], [5.144, 5.933, 10.723], [2.14, 1.703, 5.75], [9.189, 3.386, 9.454], [2.435, 9.617, 15.099], [4.805, 9.402, 8.675], [7.857, 9.764, 5.806], [6.868, 4.212, 9.757], [1.284, 7.033, 12.11], [8.753, 5.523, 7.677], [1.642, 5.239, 5.264], [2.906, 1.619, 11.563], [5.622, 3.816, 5.999], [9.032, 7.354, 5.843], [8.516, 5.862, 6.113], [7.949, 10.192, 11.768], [4.952, 2.414, 6.347], [0.128, 0.523, 11.167], [9.152, 8.893, 6.271], [4.192, 6.049, 5.842], [2.104, 0.169, 5.198], [2.278, 7.878, 5.156], [9.487, 4.816, 5.252], [3.036, 1.986, 9.949], [0.716, 9.55, 11.556], [5.515, 5.344, 6.515], [2.284, 7.912, 8.239], [5.277, 9.405, 10.188], [2.138, 6.531, 7.416], [2.01, 1.713, 7.386], [8.932, 10.371, 8.888], [0.727, 8.04, 11.0], [9.024, 6.356, 10.156], [8.133, 3.784, 10.726], [3.814, 0.082, 8.266], [1.738, 9.137, 7.342], [10.301, 5.678, 9.373], [6.584, 1.716, 16.662], [3.203, 6.089, 13.621], [3.671, 0.19, 11.788], [5.048, 9.836, 11.72], [0.465, 4.179, 5.677], [3.65, 2.209, 5.4], [4.464, 8.731, 17.033], [7.714, 10.561, 22.26], [2.466, 3.55, 22.277], [8.105, 8.755, 18.046], [2.466, 10.554, 22.265], [4.91, 7.047, 22.326], [2.893, 8.783, 18.3], [6.339, 3.55, 20.786], [10.154, 3.554, 22.323], [7.714, 3.557, 22.253], [1.094, 10.555, 20.794], [10.155, 7.057, 22.317], [4.141, 5.385, 16.664], [6.776, 6.344, 13.725], [9.722, 8.906, 16.507], [3.867, 3.636, 18.488], [5.323, 3.559, 16.938], [8.04, 5.252, 18.223], [2.466, 7.057, 22.276], [4.91, 3.545, 22.321], [1.096, 3.556, 20.802], [2.721, 5.307, 18.201], [9.158, 3.574, 18.47], [10.479, 5.305, 20.508], [5.139, 10.695, 16.916], [2.502, 8.802, 20.314], [3.836, 10.676, 18.439], [6.585, 10.482, 18.572], [5.69, 3.658, 14.906], [7.751, 8.804, 20.309], [0.358, 7.158, 16.678], [10.477, 8.806, 20.502], [1.384, 7.183, 18.522], [2.505, 5.307, 20.321], [9.009, 8.805, 21.891], [3.758, 1.797, 21.899], [7.93, 1.71, 18.147], [3.924, 6.971, 18.662], [7.752, 5.312, 20.304], [2.73, 1.936, 18.218], [4.909, 10.547, 22.324], [9.209, 6.876, 17.934], [10.155, 10.555, 22.316], [9.005, 1.805, 21.888], [7.749, 1.806, 20.302], [1.346, 10.498, 18.549], [6.73, 7.044, 18.716], [10.478, 1.808, 20.504], [5.222, 1.798, 20.502], [1.1, 10.528, 15.068], [6.684, 5.396, 16.75], [5.228, 5.301, 20.511], [3.758, 8.797, 21.899], [6.611, 3.54, 18.589], [5.378, 6.999, 17.229], [9.006, 5.305, 21.891], [10.635, 10.756, 16.918], [6.34, 10.551, 20.791], [1.334, 3.607, 18.703], [4.082, 1.977, 16.667], [9.361, 1.814, 16.591], [2.502, 1.81, 20.314], [5.226, 8.799, 20.508], [1.234, 5.246, 16.754], [7.716, 7.056, 22.27], [1.36, 2.016, 16.749], [1.096, 7.056, 20.799], [6.345, 7.051, 20.796], [3.761, 5.298, 21.904], [10.526, 3.544, 17.012], [9.105, 10.531, 18.355], [3.859, 10.329, 15.254], [1.964, 8.631, 16.438], [9.131, 4.745, 16.012], [8.881, 6.887, 12.976], [5.057, 8.587, 12.694], [3.413, 3.92, 14.265], [10.045, 9.599, 13.876], [0.654, 6.891, 14.635], [8.207, 9.016, 12.798], [7.405, 4.762, 14.831], [5.937, 2.108, 13.334], [8.716, 5.237, 11.326], [6.664, 8.633, 14.309], [5.011, 6.546, 12.657], [6.866, 8.541, 16.54], [5.03, 3.285, 10.713]]}, "run_times": ["melt and quench of 2 cells with the learned potential PET-MAD, 64 runs (158 atoms): 2,750 to 7,012 s each on 4 vCPUs (AMD EPYC, Intel Xeon).", "r²SCAN relaxation, 126 runs (158 atoms): 117 to 786 s each on 16 vCPUs (AMD EPYC, Intel Xeon).", "HSE06 single point, 4 runs (158 atoms): 365 to 646 s each on 16 vCPUs (AMD EPYC)."]}